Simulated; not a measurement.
{"formula": "BaTiO3", "space_group": "Amm2", "property": "point defect", "of": {"defect": "interstitial H"}, "method": {"name": "DD-RSH-CAM supercell at one k-point, with the atoms relaxed from where r²SCAN left them after a search in PBEsol, and corrected for its size, with r²SCAN's changes of energy in a larger supercell of 130 atoms", "program": "Our DFT code for the hybrid's energies, with VASP 6.6.1 for the search and the defect's orbitals, our DFT code for the band gap and the permittivities, and pydefect 0.10.1 for the correction", "known_error": "This sort of defect wasn't checked systematically, but donors' levels deeper than 0.1 eV were 0.4 eV from measured ones on average, and anion vacancies' 0.2 eV; those tests had no larger supercell and no relaxation in the hybrid. Those checks against measurement, and any on this hybrid's levels in the notes, took its energies from VASP, and weren't repeated with our DFT code's, which are used here."}, "notes": ["Charges from +1 to −1 were calculated, in a supercell of 60 atoms whose images lie 9.8 Å apart. There, at one mean-value k-point, away from Γ, VASP relaxed 16 defect structures with PBEsol, and then, with r²SCAN, the best at each charge that the defect held. A relaxation stops, often at its first step in the second functional, once it is predicted to gain under 4 meV more in the first or 8 meV in the second, and that gain is counted. One that runs out of steps may have up to 50 meV left. The size correction (after Kumagai and Oba) uses a static permittivity taken as 22 to over 200 by axis. In our DFT code's perturbation theory with r²SCAN a polar vibration is imaginary, at 74i cm⁻¹, so the crystal has no static permittivity of its own, and that vibration is taken as real and very soft.", "Only its likeliest places were calculated, so a lower one may have been missed. Only the nearest neighbours are listed, so longer bonds may be left out.", "The remaining notes are on the crystal's structure and ground state.", "The gap in r²SCAN is typically 20 to 30% too narrow, by our tests."], "caution": "Some of these results are doubtful; see the notes after them.", "values": {"host_band_gap_eV": 5.02, "stable_charges": [1, 0], "further_charges_may_be_stable": true, "transition_levels": [{"charges": "+1/0", "above_valence_band_eV": 3.74, "below_conduction_band_eV": 1.28}]}, "structure": {"cell": {"a": 3.963, "b": 5.716, "c": 5.749}, "sites": [["Ba", "2a", 0, 0, 0], ["Ti", "2b", 0.5, 0, 0.4844], ["O", "2a", 0, 0, 0.5181], ["O", "4e", 0.5, 0.243, 0.2713]], "relaxed_in": "r²SCAN", "starting_structure": "a measured one from the Crystallography Open Database"}, "ground_state": {"method": "r²SCAN", "program": "our DFT code", "energy_above_hull_meV_per_atom": 0, "magnetic_order": "none"}, "notes_on_the_results": {"notes": ["By its imaginary polar vibration the perfect crystal would distort at 0 K, and these numbers are for the undistorted form.", "VASP then relaxed the perfect cell and three of the defect's structures in DD-RSH-CAM, on the same lattice. The perfect cell's atoms moved by up to 0.04 Å, which gained 0.29 eV, and the defect's structures were given the same moves beforehand. The valence-band top is the perfect cell's highest level, moved by r²SCAN's step from its k-point to the true top. The gap of 5.02 eV is DD-RSH-CAM's by our DFT code on r²SCAN's structure, plus the 0.28 eV by which relaxing widened it at the cell's k-point. DD-RSH-CAM's share of exact exchange falls from 100% at short range to 19% at long range, which is the inverse of the crystal's electronic permittivity, and is half way between at 0.3 Å. Where a band edge is made of d levels whose shell isn't full, DD-RSH-CAM's gap can be far too wide: by 1 to 3 eV in the monoxides from MnO to NiO (Liu et al., 2020, J. Phys.: Condens. Matter 32, 015502). In our tests it is 0.7 eV too wide in TiO₂, whose shell is empty, and in LiCoO₂, whose cobalt has no moment, it is 6.5 eV where HSE06 gives 4.2. Our DFT code then relaxed each of VASP's DD-RSH-CAM supercells further, with its own PAW files, starting from VASP's spins, and sought no other spin. The hybrid's structures, energies and forces, the potentials for its size corrections and the perfect cell's moves, gain and levels are all our DFT code's. VASP's runs give only the shapes and heights of the defect's orbitals, which decide whether a state counts, and the atoms' shares of the spin.", "With r²SCAN, VASP also relaxed the states that are stable or nearly so in a larger supercell, of 130 atoms whose images lie 12.6 Å apart, and corrected them likewise. That changed their energies by +0.02 eV at +1 and −0.09 eV at 0. DD-RSH-CAM wasn't run in that cell, and its energies at those charges are given the same changes. A still larger cell might move a level by up to as much again, either way.", "As the Fermi level rises through the gap, the defect's charge goes from +1 to 0. (+1/0) lies 3.74 eV above the valence-band top and 1.28 eV below the conduction-band bottom. No negative state was found to be stable in the gap (but no starting structure put a second electron into the first one's distortion).", "Counting from the valence-band top, the study from r²SCAN's energies, in HSE06's gap of 3.7 eV, has (+1/0) at 3.49 eV. That puts (+1/0) 0.25 eV below HSE06's conduction-band bottom. That study's energy at a charge of 0 isn't plain r²SCAN's, whose self-interaction tends to spread a carrier. The trapped electron's energy is taken from its orbital, as calculated in the same structure without that carrier. That study's figures are by VASP.", "At a charge of +1, it has 1 O at 0.95 Å. At a charge of 0, with one unpaired electron and 95% of the atoms' spin on one Ti, it has 1 O at 0.95 Å.", "No figures are given for its capture of a hole at a charge of 0, since the larger supercell changed the energies of the two charges, but the atoms' relaxation between them was calculated only in the smaller one."]}, "run_times": {"this_property": ["Our DFT code, r²SCAN DFPT permittivity and Born charges with their ground state (5 atoms, 128 k-points, further k-points of its own for the field's response): 10 s on 4 vCPUs (AMD EPYC).", "Our DFT code, RPA@r²SCAN dielectric matrix at one q-point with its ground state (5 atoms, 8 k-points, 584 empty bands, 150 eV screening cutoff): 4 s on 4 vCPUs (AMD EPYC).", "Our DFT code, DD-RSH-CAM single point (5 atoms, 128 k-points): 12 s on 16 vCPUs (AMD EPYC).", "Our DFT code, DD-RSH-CAM's screened stand-in single point with band energies (5 atoms, 128 k-points, bands at 1 k-point): 16 s on 16 vCPUs (AMD EPYC).", "Our DFT code, r²SCAN single point, 2 runs (5 atoms): 5 s (128 k-points) and 9 s (600 k-points) on 4 vCPUs (AMD EPYC).", "Our DFT code, HSE06 single point with band energies (5 atoms, 128 k-points, bands at 1 k-point): 14 s on 16 vCPUs (AMD EPYC).", "Our DFT code, r²SCAN single point with band energies (5 atoms, 250 k-points, bands at 4 k-points): 5 s on 4 vCPUs (AMD EPYC).", "Our DFT code, r²SCAN DFPT Γ-point phonons, permittivity and Born charges with their ground state (5 atoms, 128 k-points, further k-points of its own for the field's response): 18 s on 4 vCPUs (AMD EPYC).", "pydefect, finite-size charge corrections, 27 runs: 2 to 6 s each on 4 vCPUs, summing to 80 s.", "pydefect, finite-size charge corrections, 3 runs: 3 to 4 s each on 16 vCPUs (AMD EPYC), summing to 10 s.", "Our DFT code, DD-RSH-CAM single point of a supercell, 2 runs (1 k-point): 93 s (60 atoms) and 1.7 min (61 atoms) on 16 vCPUs (Intel Xeon).", "Our DFT code, DD-RSH-CAM further relaxation of a supercell's atoms, 4 runs (1 k-point): from 5.6 min (61 atoms, 11 steps) to 37 min (61 atoms, spin-polarised, 8 steps) on 16 vCPUs (Intel Xeon), summing to 71 min.", "Its runs, timed or not, include those on the perfect crystal, and the semilocal search for the defect's structures."]}}